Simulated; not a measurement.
{"series": "Core levels of the products of the adsorption of the compounds MCl5 on Ir(111), with a quarter layer of O in fcc hollows (2×2)", "what_changes": "the central atom M", "about": "These values are gathered from the members' own records, and the series may have further members that aren't given here. A pair of members is compared in the methods that have both. The methods disagree on it if two put it in opposite orders, each by more than any stated margin, and it's otherwise too close to tell if one is within that margin. Signs are counted likewise. A percentage is null where the mean size is within the margin. Agreement between methods doesn't show that they're right.", "quantities": [{"quantity": "shift of the named atom's line from the free molecule's, in eV", "methods_and_checks": ["Plane-wave PAW DFT in VASP 6.6.1, as the difference of total energies with and without a core hole, corrected on a surface for the hole's periodic images. Each functional takes the same structure, which r²SCAN+rVV10 in our DFT code relaxed, mostly from a learned potential's proposal. Each element's binding energies are tied to one measured line, so the functionals' agreement on their size shows little, and it's their changes between members that test them. The runs have a frozen core, and on our test molecules r²SCAN's 2p shifts of Al, Si, P and S were on average 6 to 7% larger than all-electron PySCF's, by up to 0.6 eV, and some metals' were off by as large a share or more. A small shift whose initial- and final-state parts nearly cancel can be off by a larger one. A member with unlike atoms of an element gives the sort that its note names. Unless the quantity names an element, that atom can be of another element from one member to the next, as the one that binds comes first. Outside metals each face has its own zero, its vacuum level, so a change of binding energy between faces includes that of their potentials, and spectra wouldn't show it as it stands. Members can differ in their site and coverage, and their own records have the known errors."], "members": [{"member": "NbCl5", "note": "3d5/2 of Nb in Cl4Nb, bonded to 4 Cl, and to O and 2 Ir of the surface; counted from free NbCl5's Nb bonded to 5 Cl; its sort is unchecked against measurements", "r²SCAN": -4.02, "RPBE": -3.98, "PBEsol": -3.72}, {"member": "TaCl5", "note": "4f7/2 of Ta in Cl4Ta, bonded to 4 Cl, and to O and 2 Ir of the surface; counted from free TaCl5's Ta bonded to 5 Cl; its sort is unchecked against measurements", "r²SCAN": -3.75, "RPBE": -3.7, "PBEsol": -3.47}], "agreement": {"margin": 0.1, "all methods": {"on_each_member's_sign": {"agree": 2, "disagree": 0}, "on_each_pair's_order": {"agree": 1, "disagree": 0}}, "RPBE against r²SCAN": {"on_each_member's_sign": {"agree": 2, "disagree": 0}, "on_each_pair's_order": {"agree": 1, "disagree": 0}, "mean_difference": 0.045, "mean_absolute_difference_as_percent_of_the_mean_size": 1.2, "mean_absolute_difference_in_changes_between_members_as_percent_of_their_mean_size": 3.7}, "PBEsol against r²SCAN": {"on_each_member's_sign": {"agree": 2, "disagree": 0}, "on_each_pair's_order": {"agree": 1, "disagree": 0}, "mean_difference": 0.29, "mean_absolute_difference_as_percent_of_the_mean_size": 7.5, "mean_absolute_difference_in_changes_between_members_as_percent_of_their_mean_size": 7.4}}}, {"quantity": "Cl 2p3/2 binding energy from the Fermi level, in eV", "methods_and_checks": ["Plane-wave PAW DFT in VASP 6.6.1, as the difference of total energies with and without a core hole, corrected on a surface for the hole's periodic images. Each functional takes the same structure, which r²SCAN+rVV10 in our DFT code relaxed, mostly from a learned potential's proposal. Each element's binding energies are tied to one measured line, so the functionals' agreement on their size shows little, and it's their changes between members that test them. The runs have a frozen core, and on our test molecules r²SCAN's 2p shifts of Al, Si, P and S were on average 6 to 7% larger than all-electron PySCF's, by up to 0.6 eV, and some metals' were off by as large a share or more. A small shift whose initial- and final-state parts nearly cancel can be off by a larger one. A member with unlike atoms of an element gives the sort that its note names. Unless the quantity names an element, that atom can be of another element from one member to the next, as the one that binds comes first. Outside metals each face has its own zero, its vacuum level, so a change of binding energy between faces includes that of their potentials, and spectra wouldn't show it as it stands. Members can differ in their site and coverage, and their own records have the known errors."], "members": [{"member": "NbCl5", "note": "2p3/2 of Cl, bonded to Ir of the surface; its sort is unchecked against measurements", "r²SCAN": 196.73, "RPBE": 196.9, "PBEsol": 196.97}, {"member": "MoCl5", "note": "2p3/2 of Cl, bonded to Ir of the surface; its sort is unchecked against measurements", "r²SCAN": 196.76, "RPBE": 196.93, "PBEsol": 197.0}, {"member": "TaCl5", "note": "2p3/2 of Cl, bonded to Ir of the surface; its sort is unchecked against measurements", "r²SCAN": 196.77, "RPBE": 196.93, "PBEsol": 196.97}], "agreement": {"margin": 0.1, "all methods": {"on_each_member's_sign": {"agree": 3, "disagree": 0}, "on_each_pair's_order": {"agree": 0, "disagree": 0, "too_close_to_tell": 3}}, "RPBE against r²SCAN": {"on_each_member's_sign": {"agree": 3, "disagree": 0}, "on_each_pair's_order": {"agree": 0, "disagree": 0, "too_close_to_tell": 3}, "mean_difference": 0.167, "mean_absolute_difference_as_percent_of_the_mean_size": 0.1, "mean_absolute_difference_in_changes_between_members_as_percent_of_their_mean_size": null}, "PBEsol against r²SCAN": {"on_each_member's_sign": {"agree": 3, "disagree": 0}, "on_each_pair's_order": {"agree": 0, "disagree": 0, "too_close_to_tell": 3}, "mean_difference": 0.227, "mean_absolute_difference_as_percent_of_the_mean_size": 0.1, "mean_absolute_difference_in_changes_between_members_as_percent_of_their_mean_size": null}}}, {"quantity": "shift from the substrate's own line, of a surface atom that the species has changed, in eV", "methods_and_checks": ["Plane-wave PAW DFT in VASP 6.6.1, as the difference of total energies with and without a core hole, corrected on a surface for the hole's periodic images. Each functional takes the same structure, which r²SCAN+rVV10 in our DFT code relaxed, mostly from a learned potential's proposal. Each element's binding energies are tied to one measured line, so the functionals' agreement on their size shows little, and it's their changes between members that test them. The runs have a frozen core, and on our test molecules r²SCAN's 2p shifts of Al, Si, P and S were on average 6 to 7% larger than all-electron PySCF's, by up to 0.6 eV, and some metals' were off by as large a share or more. A small shift whose initial- and final-state parts nearly cancel can be off by a larger one. A member with unlike atoms of an element gives the sort that its note names. Unless the quantity names an element, that atom can be of another element from one member to the next, as the one that binds comes first. Outside metals each face has its own zero, its vacuum level, so a change of binding energy between faces includes that of their potentials, and spectra wouldn't show it as it stands. Members can differ in their site and coverage, and their own records have the known errors."], "members": [{"member": "NbCl5", "note": "4f7/2 of surface Ir bonded to 9 Ir, and to Cl of the species; its sort is unchecked against measurements", "r²SCAN": -0.19, "RPBE": -0.18, "PBEsol": -0.17}, {"member": "MoCl5", "note": "4f7/2 of surface Ir bonded to 9 Ir, and to Cl and Mo of the species; its sort is unchecked against measurements", "r²SCAN": -0.34, "RPBE": -0.33, "PBEsol": -0.32}, {"member": "TaCl5", "note": "4f7/2 of surface Ir bonded to 9 Ir, and to Cl of the species; its sort is unchecked against measurements", "r²SCAN": -0.29, "RPBE": -0.28, "PBEsol": -0.27}], "agreement": {"margin": 0.1, "all methods": {"on_each_member's_sign": {"agree": 3, "disagree": 0}, "on_each_pair's_order": {"agree": 1, "disagree": 0, "too_close_to_tell": 2}}, "RPBE against r²SCAN": {"on_each_member's_sign": {"agree": 3, "disagree": 0}, "on_each_pair's_order": {"agree": 1, "disagree": 0, "too_close_to_tell": 2}, "mean_difference": 0.01, "mean_absolute_difference_as_percent_of_the_mean_size": 3.7, "mean_absolute_difference_in_changes_between_members_as_percent_of_their_mean_size": 0.0}, "PBEsol against r²SCAN": {"on_each_member's_sign": {"agree": 3, "disagree": 0}, "on_each_pair's_order": {"agree": 1, "disagree": 0, "too_close_to_tell": 2}, "mean_difference": 0.02, "mean_absolute_difference_as_percent_of_the_mean_size": 7.3, "mean_absolute_difference_in_changes_between_members_as_percent_of_their_mean_size": 0.0}}}]}